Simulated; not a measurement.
{"material": "amorphous SiO₂/largely crystalline HfO₂ with an oxide layer of V, at 10.9×10¹⁴ cations/cm²", "family": "thinner and thicker dipole layers between amorphous silica and largely crystalline hafnia", "design": {"dopant": "V", "codopant": null, "share": 50, "cations": 12}, "added_cations_1e14_per_cm2": {"V": 10.88}, "method": "Learned potentials made this structure. NEP89 quenched the two films, and PET-MAD relaxed them, and then, with every mass set to 25 u, melted the middle of the stack at 5000 K, held it at 3200 K for 4.5 ps, cooled it to 1400 K in 9 ps and then to 100 K, and relaxed it. r²SCAN at 500 eV (PAW, Γ point, dipole correction) then relaxed it for up to 12 steps, towards 0.12 eV/Å. Atoms tagged 0 stayed where the potentials put them, and those tagged 2 moved as one body. The undoped stacks' and crystalline oxides' values were calculated beforehand in the DFT code, with the same PAW files. A threshold shift is the vacuum step of a blank, which is the same stack with a layer of HfO₂, less this stack's. Each film's order is measured by the strongest Bragg peak of its outermost 12 cations, which is 1 in a perfect crystal. With only that many atoms, even a glass has a sizeable peak by chance. They are mostly atoms that are held during the melt, so either film can be less ordered nearer the layer. A cell counts only if a chain of bonds to oxygen joins the silica to the hafnia. By our own rule, a bond is within 1.25 times the sum of two covalent radii, or 3.1 Å for Ag, Cd, Hg, Tl, Pb, Bi and Po. This test wasn't applied to the blank's cells, or to those of the check against measurements. The blank's layer has as many cations as this one. What HSE06 adds to the blank is taken from a blank with eight.", "check_against_measurements": "At this dose the method failed its check. With La, Al and Y, mean shifts from the blank were 0.37 V off, where predicting no shift gives 0.29, though the three came out in the measured order. From the stack with no layer, which wasn't the check's zero, they were 0.20 V off. The measured values were interpolated or scaled from other doses, and the other elements and quantities are unchecked at this one. No measured shift was compared for V.", "limits": "There is no silicon channel, gate metal or fixed charge, and the layer was put at the interface by hand. The potentials have no explicit long-range electrostatics. PET-MAD's energies favour large dipoles more than r²SCAN's do, so it probably exaggerates differences between layers. The slab's free faces can set its gap. The melt's height is fixed by an assumed volume for each oxide, which the added thickness mostly repeats.", "zero_of_the_shifts": "The blank only adds HfO₂ to HfO₂, which should shift nothing, yet its vacuum step lies 0.41 ± 0.05 V from that of the stack with no layer, for an unknown cause. So the zero of these shifts is unsure by about that much, and those from the blank were mostly more negative than the measured ones.", "threshold_shift_of_all_cells_V": {"mean": -0.652, "standard_error": 0.079, "cells": 111, "mean_from_the_stack_with_no_layer": -0.259}, "r2SCAN": {"vacuum_step_hafnia_less_silica_eV": -1.622, "slab_gap_eV": 1.946, "highest_filled_state_shares": {"O": 0.95, "Si": 0.0, "Hf": 0.05, "V": 0.0}, "lowest_empty_state_shares": {"O": 0.26, "Si": 0.0, "Hf": 0.0, "V": 0.73}, "threshold_shift_V": -0.051, "largest_force_left_eV_per_angstrom": 0.118, "dopants": {"V": {"effective_coordination_number": 3.66, "oxygen_bond_angstrom": 1.71, "share_of_its_oxygens_on_Si": 0.19, "share_of_its_oxygens_on_Hf": 0.3}}, "strongest_Bragg_peak_of_the_outermost": {"Hf": 1.0, "Si": 0.57}, "fewest_bonds_to_cut_to_part_the_films": 5, "Si_O_Si_bridges": 45, "oxygens_on_one_Si": 7, "O_O_bonds": 0}, "structure_from_the_learned_potentials": {"cell_angstrom": [10.5, 10.5, 32.0], "elements": "O O O O O Si Si O Si Si Si Si O O O O O O Si O O O Si O Si Si O Si Si O O O O O O Si O O O O Si O O O O Si Si Si O O O Si Si Si O O O O O O O Si O O O Si O O Si Si O O Hf O O O Hf Hf O O O O Hf O O Hf O O Hf O Hf O O O Hf O O O O O Hf Hf O O O O O O O Hf O O O O O O O Hf Hf Hf Hf O O O O O Hf O O Hf Hf O O Hf Hf O O Hf Hf O Hf Hf O O O V O V V O O V V V O O O O O V O O O O O O V O V V O V O O O O O V O O O O O O O O", "tags": "000111011101001011000011101100111010001100010100101011000010011110001111122112112121112111222211122221122222211211121122211122222212112112111221111111111111111111111111111111111111111111", "positions_angstrom": [[0.65, 7.372, 8.765], [7.923, 1.244, 8.994], [8.606, 9.774, 5.981], [1.712, 3.107, 13.236], [3.116, 0.575, 10.959], [7.865, 6.792, 10.143], [7.054, 9.508, 6.424], [6.572, 7.047, 11.103], [8.109, 2.819, 9.36], [5.487, 5.973, 11.662], [3.577, 5.791, 7.356], [3.835, 9.504, 14.81], [9.646, 9.429, 8.288], [1.666, 3.479, 5.429], [8.991, 7.953, 10.289], [0.365, 2.667, 7.527], [10.461, 4.713, 12.237], [3.036, 8.392, 13.919], [6.63, 6.561, 7.159], [2.725, 1.775, 7.05], [2.504, 6.864, 6.757], [7.392, 6.573, 8.604], [0.9, 1.697, 13.271], [0.8, 1.08, 11.764], [6.465, 3.218, 12.031], [6.426, 0.661, 8.731], [5.434, 0.639, 9.98], [9.206, 4.178, 11.406], [10.016, 9.482, 6.721], [9.395, 3.806, 5.656], [9.48, 3.112, 10.202], [8.534, 5.442, 10.693], [5.013, 2.37, 11.852], [0.58, 0.2, 6.538], [0.686, 8.377, 17.191], [1.262, 1.297, 7.54], [8.175, 3.65, 7.969], [7.003, 2.709, 5.73], [4.771, 5.3, 10.389], [3.712, 2.907, 9.692], [0.353, 3.848, 6.38], [1.536, 0.612, 8.969], [5.041, 6.431, 7.448], [0.032, 0.843, 16.725], [3.737, 4.37, 6.61], [3.295, 6.792, 13.748], [5.783, 1.675, 6.039], [3.136, 2.977, 6.045], [8.776, 2.927, 17.419], [4.432, 2.27, 5.312], [6.856, 3.172, 10.362], [7.929, 3.869, 6.383], [3.432, 4.499, 9.992], [1.555, 0.278, 10.568], [6.676, 9.743, 7.996], [6.801, 7.912, 6.254], [5.627, 1.62, 7.674], [6.175, 0.134, 5.597], [4.438, 6.716, 12.632], [0.434, 5.36, 6.997], [0.163, 8.031, 6.304], [10.286, 8.539, 9.501], [0.795, 9.32, 10.529], [6.079, 4.737, 12.491], [2.955, 9.814, 16.12], [0.928, 6.899, 7.21], [2.892, 5.455, 8.787], [7.207, 5.324, 6.272], [4.302, 1.642, 10.595], [1.536, 4.555, 12.539], [2.328, 4.577, 11.149], [2.023, 5.858, 13.391], [10.279, 7.826, 21.315], [1.521, 0.124, 24.675], [10.265, 8.229, 26.685], [5.017, 3.203, 21.28], [3.108, 2.498, 21.204], [3.268, 1.54, 25.158], [5.217, 8.738, 15.293], [3.142, 9.15, 22.684], [6.769, 0.171, 26.63], [8.32, 0.204, 18.495], [10.266, 6.789, 25.162], [8.018, 1.404, 15.415], [6.843, 6.487, 23.043], [6.923, 2.523, 21.116], [5.016, 7.904, 24.871], [3.197, 3.954, 22.743], [1.528, 5.142, 22.528], [10.303, 9.235, 22.861], [5.017, 9.377, 26.26], [8.528, 5.375, 24.676], [3.267, 0.171, 26.631], [8.514, 7.901, 24.874], [1.485, 10.378, 22.612], [3.309, 6.419, 23.059], [6.784, 9.268, 22.896], [6.763, 8.23, 26.688], [5.017, 2.655, 24.868], [6.769, 5.42, 26.631], [5.018, 4.126, 26.259], [10.342, 2.509, 21.285], [10.049, 7.078, 19.221], [10.27, 5.42, 26.635], [3.268, 5.422, 26.633], [3.268, 8.231, 26.686], [8.528, 0.124, 24.676], [1.52, 5.374, 24.676], [10.27, 0.169, 26.633], [8.563, 5.127, 22.615], [10.306, 1.298, 23.045], [8.518, 2.652, 24.873], [3.725, 0.456, 20.622], [8.537, 6.417, 21.025], [10.239, 6.546, 22.986], [1.517, 7.902, 24.875], [4.093, 3.175, 14.444], [3.444, 7.581, 21.361], [3.266, 6.791, 25.16], [6.765, 6.791, 25.162], [1.518, 9.376, 26.261], [5.04, 6.252, 21.103], [6.638, 1.303, 22.894], [10.244, 3.995, 22.733], [5.022, 0.128, 24.675], [10.269, 2.98, 26.683], [8.518, 9.375, 26.261], [6.766, 2.981, 26.684], [1.52, 2.652, 24.871], [1.52, 4.126, 26.26], [8.519, 10.396, 22.59], [3.27, 2.98, 26.685], [5.088, 8.766, 21.236], [4.981, 10.392, 22.445], [6.767, 1.542, 25.16], [1.505, 3.776, 20.923], [8.575, 4.024, 15.186], [8.521, 4.126, 26.26], [5.018, 4.904, 22.588], [8.628, 3.907, 20.636], [6.81, 7.799, 21.466], [10.269, 1.539, 25.159], [5.019, 5.376, 24.674], [3.32, 1.268, 22.983], [6.284, 0.487, 20.448], [0.44, 6.905, 17.669], [4.366, 0.406, 14.172], [5.856, 8.496, 16.893], [3.736, 5.989, 16.941], [5.755, 10.101, 17.719], [8.54, 8.951, 21.13], [8.935, 5.365, 19.424], [4.958, 2.909, 18.022], [6.834, 10.06, 19.102], [1.427, 1.246, 21.102], [9.863, 1.98, 13.691], [3.685, 2.578, 19.015], [8.625, 1.367, 21.184], [3.763, 6.195, 15.229], [8.338, 2.527, 14.329], [7.325, 8.001, 16.671], [10.339, 1.955, 19.209], [9.951, 6.194, 16.412], [2.02, 0.216, 18.296], [1.571, 6.64, 21.146], [3.187, 8.533, 19.442], [2.483, 10.034, 19.702], [4.745, 7.214, 17.559], [1.784, 0.682, 16.233], [5.062, 1.981, 14.709], [0.574, 3.792, 16.037], [9.463, 1.471, 17.912], [6.535, 2.418, 13.659], [8.165, 3.4, 12.414], [6.925, 3.961, 22.623], [5.327, 2.039, 16.461], [6.842, 8.409, 19.327], [9.721, 4.371, 16.572], [10.191, 4.71, 18.429], [1.158, 9.289, 20.752], [2.56, 2.027, 16.458], [2.176, 6.142, 17.597], [7.673, 5.518, 18.497], [6.309, 2.847, 18.996], [1.492, 0.719, 14.423], [4.563, 4.559, 17.412]]}, "structure_after_r2SCAN": {"cell_angstrom": [10.5, 10.5, 32.0], "elements": "O O O O O Si Si O Si Si Si Si O O O O O O Si O O O Si O Si Si O Si Si O O O O O O Si O O O O Si O O O O Si Si Si O O O Si Si Si O O O O O O O Si O O O Si O O Si Si O O Hf O O O Hf Hf O O O O Hf O O Hf O O Hf O Hf O O O Hf O O O O O Hf Hf O O O O O O O Hf O O O O O O O Hf Hf Hf Hf O O O O O Hf O O Hf Hf O O Hf Hf O O Hf Hf O Hf Hf O O O V O V V O O V V V O O O O O V O O O O O O V O V V O V O O O O O V O O O O O O O O", "tags": "000111011101001011000011101100111010001100010100101011000010011110001111122112112121112111222211122221122222211211121122211122222212112112111221111111111111111111111111111111111111111111", "positions_angstrom": [[0.65, 7.372, 8.765], [7.923, 1.244, 8.994], [8.606, 9.774, 5.981], [1.744, 3.096, 13.24], [3.126, 0.577, 10.958], [7.886, 6.792, 10.13], [7.054, 9.508, 6.424], [6.6, 7.036, 11.098], [8.125, 2.816, 9.348], [5.516, 5.952, 11.629], [3.577, 5.791, 7.356], [3.926, 9.494, 14.72], [9.646, 9.429, 8.288], [1.666, 3.479, 5.429], [9.0, 7.958, 10.288], [0.365, 2.667, 7.527], [10.497, 4.69, 12.215], [3.085, 8.391, 13.858], [6.63, 6.561, 7.159], [2.725, 1.775, 7.05], [2.504, 6.864, 6.757], [7.392, 6.573, 8.604], [0.939, 1.68, 13.261], [0.811, 1.087, 11.749], [6.5, 3.217, 12.013], [6.426, 0.661, 8.731], [5.444, 0.633, 9.986], [9.238, 4.179, 11.378], [10.016, 9.482, 6.721], [9.395, 3.806, 5.656], [9.502, 3.106, 10.181], [8.573, 5.446, 10.669], [5.043, 2.371, 11.844], [0.58, 0.2, 6.538], [0.793, 8.36, 17.124], [1.262, 1.297, 7.54], [8.175, 3.65, 7.969], [7.003, 2.709, 5.73], [4.813, 5.264, 10.359], [3.73, 2.896, 9.678], [0.353, 3.848, 6.38], [1.536, 0.612, 8.969], [5.041, 6.431, 7.448], [0.143, 0.82, 16.665], [3.737, 4.37, 6.61], [3.319, 6.787, 13.694], [5.783, 1.675, 6.039], [3.136, 2.977, 6.045], [8.92, 2.918, 17.372], [4.432, 2.27, 5.312], [6.88, 3.172, 10.354], [7.929, 3.869, 6.383], [3.455, 4.488, 9.976], [1.567, 0.277, 10.558], [6.676, 9.743, 7.996], [6.801, 7.912, 6.254], [5.627, 1.62, 7.674], [6.175, 0.134, 5.597], [4.452, 6.697, 12.578], [0.434, 5.36, 6.997], [0.163, 8.031, 6.304], [10.292, 8.543, 9.496], [0.806, 9.32, 10.523], [6.109, 4.733, 12.483], [3.091, 9.783, 16.061], [0.928, 6.899, 7.21], [2.892, 5.455, 8.787], [7.207, 5.324, 6.272], [4.315, 1.641, 10.593], [1.566, 4.537, 12.528], [2.376, 4.557, 11.154], [2.042, 5.85, 13.377], [10.439, 7.778, 21.262], [1.676, 0.045, 24.612], [10.421, 8.151, 26.622], [5.163, 3.158, 21.206], [3.257, 2.452, 21.145], [3.424, 1.462, 25.095], [5.341, 8.749, 15.147], [3.293, 9.084, 22.629], [6.925, 0.092, 26.567], [8.47, 0.176, 18.416], [10.422, 6.71, 25.098], [8.044, 1.434, 15.434], [6.994, 6.426, 22.968], [7.066, 2.478, 21.039], [5.172, 7.825, 24.808], [3.346, 3.893, 22.684], [1.679, 5.084, 22.466], [10.469, 9.171, 22.804], [5.173, 9.298, 26.197], [8.684, 5.297, 24.613], [3.423, 0.093, 26.568], [8.67, 7.823, 24.811], [1.646, 10.324, 22.547], [3.47, 6.352, 22.987], [6.941, 9.207, 22.833], [6.919, 8.151, 26.625], [5.173, 2.576, 24.805], [6.924, 5.341, 26.567], [5.173, 4.048, 26.196], [10.491, 2.453, 21.23], [10.192, 7.046, 19.169], [10.426, 5.342, 26.572], [3.423, 5.343, 26.57], [3.424, 8.153, 26.623], [8.684, 0.045, 24.613], [1.675, 5.295, 24.613], [10.425, 0.091, 26.57], [8.711, 5.074, 22.55], [10.46, 1.226, 22.976], [8.673, 2.574, 24.81], [3.859, 0.388, 20.551], [8.688, 6.372, 20.958], [10.386, 6.48, 22.92], [1.672, 7.823, 24.812], [4.16, 3.178, 14.4], [3.599, 7.526, 21.297], [3.422, 6.713, 25.097], [6.921, 6.712, 25.098], [1.673, 9.298, 26.198], [5.184, 6.187, 21.032], [6.776, 1.235, 22.808], [10.388, 3.933, 22.677], [5.178, 0.049, 24.612], [10.425, 2.901, 26.62], [8.674, 9.297, 26.197], [6.921, 2.902, 26.621], [1.676, 2.574, 24.808], [1.676, 4.047, 26.197], [8.677, 10.338, 22.525], [3.425, 2.901, 26.622], [5.241, 8.715, 21.175], [5.132, 10.319, 22.402], [6.922, 1.464, 25.097], [1.654, 3.73, 20.866], [8.646, 4.024, 15.149], [8.676, 4.047, 26.197], [5.17, 4.847, 22.524], [8.781, 3.872, 20.557], [6.968, 7.756, 21.396], [10.424, 1.46, 25.096], [5.174, 5.298, 24.611], [3.48, 1.206, 22.916], [6.417, 0.456, 20.329], [0.567, 6.884, 17.615], [4.412, 0.416, 14.093], [5.974, 8.516, 16.754], [3.86, 6.002, 16.875], [5.89, 10.094, 17.606], [8.699, 8.908, 21.071], [9.086, 5.326, 19.371], [5.082, 2.919, 17.958], [6.97, 10.036, 18.995], [1.576, 1.202, 21.045], [9.909, 1.956, 13.701], [3.825, 2.538, 18.948], [8.766, 1.325, 21.133], [3.827, 6.203, 15.17], [8.379, 2.521, 14.314], [7.45, 8.033, 16.542], [10.499, 1.912, 19.152], [10.104, 6.166, 16.351], [2.136, 0.164, 18.221], [1.724, 6.593, 21.088], [3.331, 8.472, 19.367], [2.633, 9.977, 19.624], [4.875, 7.234, 17.451], [1.89, 0.635, 16.186], [5.112, 1.971, 14.669], [0.658, 3.744, 15.944], [9.599, 1.453, 17.862], [6.584, 2.405, 13.639], [8.205, 3.408, 12.398], [7.081, 3.897, 22.551], [5.377, 2.01, 16.42], [6.988, 8.396, 19.26], [9.829, 4.351, 16.501], [10.348, 4.706, 18.361], [1.318, 9.237, 20.687], [2.64, 1.998, 16.396], [2.314, 6.143, 17.555], [7.815, 5.48, 18.454], [6.448, 2.849, 18.912], [1.558, 0.68, 14.382], [4.678, 4.565, 17.347]]}, "notes_on_the_results": {"note": "This is one small cell. Its step scatters from cell to cell by 0.6 to 1.2 V, depending on the layer, so only the mean of many is a prediction. A state's shares are as the DFT code divides it among the atoms, and another division would give other shares. In 27 of the 111 cells in the mean, cutting 3 bonds or fewer would part the two films. The other 84 have a mean shift of −0.61 ± 0.08 V."}, "run_times": ["melt and quench of 2 cells with the learned potential PET-MAD, 64 runs (186 atoms): 2,496 to 8,073 s each on 4 vCPUs (AMD EPYC, Intel Xeon).", "r²SCAN relaxation, 127 runs (186 atoms): 136 to 1,476 s each on 16 vCPUs (AMD EPYC, Intel Xeon).", "HSE06 single point, 4 runs (186 atoms): 783 to 1,793 s each on 16 vCPUs (AMD EPYC, Intel Xeon)."]}